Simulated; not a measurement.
{"title": "Dissociative adsorption, on bare wurtzite ZnO(10-10): Sn(NMe₂)₄ dissociates at its bond to NMe₂", "sort": "dissociative adsorption", "process": "Steps of this sort occur in chemical vapour and atomic layer deposition. These molecules and this surface are one of many combinations that were calculated for comparison, and need not be a working process.", "equation": "Sn(NMe₂)₄ → Sn(NMe₂)₃* + NMe₂*", "notation": "A star marks what is bound to the surface. NMe₂ is dimethylamido.", "surface": "bare wurtzite ZnO(10-10)", "molecules": ["Sn(NMe₂)₄, tetrakis(dimethylamido)tin (TDMASn)"], "series": [{"series": "on several surfaces: Sn(NMe₂)₄ dissociates at its bond to NMe₂", "what_changes": "the surface", "here": "bare wurtzite ZnO(10-10)"}, {"series": "on bare wurtzite ZnO(10-10): M(NMe₂)₄ dissociates at its bond to NMe₂", "what_changes": "the central atom M", "here": "Sn"}], "method": {"slab": "The slab was cut from the bulk crystal, with 4 bilayers, of which the lowest 2 are held. Its back is bare and relaxed. The cell has r²SCAN+rVV10's own lattice constants. For this record DFT relaxed all but the 64 held atoms of the slab's 128 (Zn₆₄O₆₄), in a periodic cell of 12.90 by 10.39 Å at 90° (1.34 nm²) that is 30 Å high.", "dft": "Plane-wave PAW DFT in our DFT code, with a cutoff of 540 eV (around which the plane waves fade out), the Γ point alone, Gaussian smearing of 0.01 eV and a dipole correction. Each gas is one molecule in a box, at the same cutoff. Structures were converged on r²SCAN+rVV10's own forces, to 0.03 eV/Å unless a doubt says otherwise, by our optimiser, in which a learned potential only chooses the next point. Each energy is then a single point with a search for lower electronic states, magnetic ones included. The values in HSE06-D3(BJ), rev-vdW-DF2 and RPBE are such single points on r²SCAN+rVV10's structures, and not those methods' own minima or saddles. RPBE has no dispersion term, so can put a state that dispersion binds, as it does a large adsorbed molecule, far too high.", "search": "Paths were searched with the potential PET-MAD (PET-MAD-S 1.6, learned from r²SCAN without spin), with D3(BJ) added. From 8 choices of reacting atoms it relaxed 224 poses with the bonds half made, tried to climb from 41 of them to saddles, and drove the bonds from 20 other starts, and found 17 paths, repeats included. The choices were of these sorts: with the molecule's Sn brought to an O atom bonded to three Zn, and its N to a Zn atom bonded to three O, across the bond between those; with the molecule's Sn brought to an O atom bonded to three Zn, and its N to a Zn atom bonded to three O; with the molecule's Sn brought to an O atom bonded to four Zn, and its N to a Zn atom bonded to three O, across the bond between those. A second learned potential made 183 further searches for saddles and relaxed 200 poses of the adsorbed gas. The path that is given began as the second potential's proposal. 6 of the lowest paths were then tried in DFT. The record gives one that runs downhill from the gas if there is one, and otherwise the lowest, preferring those without side reactions. Each saddle has a negative curvature in DFT, and was followed down on both sides. A lower path, or another reaction altogether, may exist. Any barrier between the gas and the path's start wasn't searched for in DFT.", "warnings": "The optimiser's points go through the program's interface for dynamics, which can warn of a trajectory's energy whenever the search jumps to an unrelated structure. A real change of electronic state at a given structure shows against its single point, and is then listed as a doubt."}, "known_errors": ["This sort of step missed our check against measurements. Against 2 measured activation energies of water's and methanol's sticking on Si(001), with zero-point terms added, r²SCAN+rVV10 was off by 0.45 eV on average (123% of their mean size), and too low in each. On the same structures the error was 0.27 eV (74%) in HSE06-D3(BJ), 0.33 eV (92%) in rev-vdW-DF2, 0.15 eV (40%) in RPBE. An apparent activation energy of sticking is only a rough measure of the saddle's energy from the gas. No precursor was checked.", "In 97 random steps of this kind, searched with one potential, a second search with twice the tries found a path more than 0.1 eV lower, or one with no barrier, in 16, where barriers averaged 0.9 eV. Three slower ones hadn't ended, and neither search can find a mechanism that wasn't among its routes.", "On our structures, mostly of non-metals, VASP's single points repeated 133 of r²SCAN+rVV10's barriers to 0.008 eV on average (1% of their mean size), and 159 reaction energies to 0.012 eV (1%). A finer k-mesh moved such values by under 0.01 eV on average (under 1%), and by 0.17 eV at most.", "Energies are electronic ones, extrapolated to no smearing, with no zero-point, thermal or entropy terms and no spin–orbit coupling. They hold for this slab and coverage, and the slab's size wasn't varied for this case."], "doubts": ["Some of these results are doubtful; see the notes after them."], "reacting_bonds": {"site_and_mechanism": "with the molecule's Sn brought to an O atom bonded to three Zn, and its N to a Zn atom bonded to three O, across the bond between those", "bonds_to_form": ["Sn129–O128", "N131–Zn120"], "bonds_to_break": ["Sn129–N131"], "bonds_free_to_break_or_stay": ["O128–Zn120"]}, "outcome": "Two saddles were found on the path.", "values": [{"quantity": "barrier", "definition": "The energy of saddle 2 less that of the adsorbed complex. It's the path's largest rise from a minimum to a later saddle. The path itself starts 0.37 eV above the latter, and no barrier between those two was calculated.", "eV": null}, {"quantity": "saddle's energy from the gas", "definition": "The energy of saddle 2 less that of the reactants apart. It's negative where the saddle lies below the gas's level.", "eV": null}, {"quantity": "reverse barrier", "definition": "The energy of saddle 2 less that of the path's end. It's the largest such rise on the way back from the path's end.", "eV": null}, {"quantity": "adsorption energy", "definition": "The energy of the adsorbed complex less that of the reactants apart. It's negative where the gas binds, before it reacts. Only places near the reacting sites were searched.", "eV": {"r²SCAN+rVV10": -3.6, "HSE06-D3(BJ)": -3.51, "rev-vdW-DF2": -3.04, "RPBE": -0.58}, "agreement": "The slab's 3 methods with dispersion agree on the sign, and span 0.56 eV, or 16% of r²SCAN+rVV10's value. RPBE, without dispersion, has the same sign as r²SCAN+rVV10."}, {"quantity": "reaction energy", "definition": "The energy of the path's end less that of the reactants apart. It's negative where the step releases energy. The product is the minimum in which this path ends, and may not be the lowest.", "eV": {"r²SCAN+rVV10": -3.13, "HSE06-D3(BJ)": -2.93, "rev-vdW-DF2": -2.59, "RPBE": 0.09}, "agreement": "The slab's 3 methods with dispersion agree on the sign, and span 0.54 eV, or 17% of r²SCAN+rVV10's value. RPBE, without dispersion, has the opposite sign to r²SCAN+rVV10."}, {"quantity": "reaction energy to the lowest product found", "definition": "The same equation's energy, to the lowest product of a separate search over sites and conformers, which a learned potential proposed and DFT relaxed. No path to that product was calculated. This case's series take this value. Its route or site, before it relaxed: with the molecule's Sn brought to an O atom bonded to three Zn, and its N to a Zn atom bonded to three O. In it Zn114 is bonded to O122, O106, O108 and N140; O128 is bonded to Zn104, Sn129, Zn120 and Zn98; Sn129 is bonded to N158, O128, O126, N149 and N131; N140 is bonded to C139, C141, Zn114 and Zn120.", "eV": {"r²SCAN+rVV10": -3.93, "HSE06-D3(BJ)": -3.73, "rev-vdW-DF2": -3.42, "RPBE": -0.91}, "agreement": "The slab's 3 methods with dispersion agree on the sign, and span 0.51 eV, or 13% of r²SCAN+rVV10's value. RPBE, without dispersion, has the same sign as r²SCAN+rVV10."}], "notes": ["The first search's path had its top at -2.01 eV from the reactants apart in r²SCAN+rVV10, and a saddle at which none of the step's bonds was clearly changing. So the search was repeated from another seed. That gave a path whose saddles and end reach -2.94 eV, and whose last energy, with any further reactions, is -3.38 eV. It was less sound or not clearly better, so this record gives the first. The first's last energy is -3.13 eV.", "No rate is given, since the barrier or the vibrations that were calculated don't support one."], "states": {"about": "All of these are r²SCAN+rVV10's, unless a key names another method. An atom's number is its place in the cell, and a bonded neighbour is any atom within about 1.3 times the sum of the covalent radii, which at a saddle can be a mere contact. Energies count from the surface before the step, with any arriving gas far away. An imaginary wavenumber is from DFT's curvature along a direction that the optimiser's model gave, so its size is a lower limit. A slab's gap and edges are those of the whole thin slab at its k-points, surface states and underside included, so they aren't the material's own. Where a molecule has no bound empty level, its LUMO is a state of its box. The dipole is the whole cell's, and is positive where its positive end is on top.", "in_order": [{"state": "the surface before the step", "is": "a minimum", "lengths_Å": {"O128–Zn120": 1.84}, "bonded_neighbours_Å": {"Zn120": "O128 1.84, O106 1.91, O112 1.91", "O128": "Zn120 1.84, Zn98 1.91, Zn104 1.91"}, "bader_charges_e": {"Zn120": 1.25, "O128": -1.24}, "gap_eV": {"r²SCAN+rVV10": 1.26, "HSE06-D3(BJ)": 2.55}, "band_edges_from_the_vacuum_eV": {"r²SCAN+rVV10": {"highest_filled": -5.89, "lowest_empty": -4.63}, "HSE06-D3(BJ)": {"highest_filled": -6.7, "lowest_empty": -4.15}}, "dipole_e_Å": -0.01}, {"state": "the arriving gas", "is": "a molecule of SnC₈H₂₄N₄", "lengths_Å": {"Sn129–N131": 2.03}, "bonded_neighbours_Å": {"Sn129": "N131 2.03, N149 2.03, N158 2.03, N140 2.03", "N131": "C130 1.45, C132 1.45, Sn129 2.03"}, "bader_charges_e": {"Sn129": 2.14, "N131": -1.23}, "homo_lumo_gap_eV": {"r²SCAN+rVV10": 3.89, "HSE06-D3(BJ)": 4.82}}, {"state": "the adsorbed complex", "is": "a minimum off the path, the lowest that was found with the gas whole, which may lie at another site", "energy_eV": -3.6, "lengths_Å": {"Sn129–N131": 2.27, "Sn129–O128": 2.09, "N131–Zn120": 1.98}, "bonded_neighbours_Å": {"Zn120": "O112 1.94, O106 1.95, O128 2.06, N131 1.98", "O128": "Zn104 2.00, Zn98 2.01, Zn120 2.06, Sn129 2.09", "Sn129": "N149 2.02, N158 2.05, N140 2.25, N131 2.27, O128 2.09", "N131": "C130 1.47, C132 1.47, Zn120 1.98, Sn129 2.27"}, "bader_charges_e": {"Zn120": 1.26, "O128": -1.29, "Sn129": 2.24, "N131": -1.19, "sum over the atoms from the gas": 0.14}, "gap_eV": {"r²SCAN+rVV10": 0.82, "HSE06-D3(BJ)": 1.9}, "dipole_e_Å": 0.51, "other_bonds_since_the_reactants": "Zn119–N140 formed"}, {"state": "the path's start", "is": "a minimum", "energy_eV": -3.22, "lengths_Å": {"Sn129–O128": 2.14, "N131–Zn120": 2.03, "Sn129–N131": 2.32, "O128–Zn120": 2.05}, "other_bonds_since_the_reactants": "Zn117–N140 and Zn119–N149 formed"}, {"state": "saddle 1", "is": "a saddle", "energy_eV": -2.07, "lengths_Å": {"Sn129–O128": 2.01, "N131–Zn120": 1.89, "Sn129–N131": 3.67, "O128–Zn120": 2.27}, "angles_deg": {"N131–Sn129–O128": 58, "Zn120–O128–Sn129": 126, "Sn129–N131–Zn120": 79, "O128–Zn120–N131": 96}, "imaginary_wavenumber_per_cm": 36, "bonded_neighbours_Å": {"Zn120": "N131 1.89, O106 1.96, O112 1.99, O128 2.27", "O128": "Sn129 2.01, Zn98 2.03, Zn104 2.05, Zn120 2.27", "Sn129": "O128 2.01, N158 2.04, N149 2.17, N140 2.23", "N131": "C132 1.45, C130 1.45, Zn120 1.89"}, "bader_charges_e": {"Zn120": 1.25, "O128": -1.26, "Sn129": 2.08, "N131": -1.15, "sum over the atoms from the gas": 0.11}, "gap_eV": {"r²SCAN+rVV10": 0.44, "HSE06-D3(BJ)": 1.43}, "dipole_e_Å": 0.68, "other_bonds_since_the_reactants": "Zn117–N140 formed"}, {"state": "intermediate 1", "is": "a minimum", "energy_eV": -2.08, "lengths_Å": {"Sn129–O128": 2.0, "N131–Zn120": 1.87, "Sn129–N131": 4.08, "O128–Zn120": 2.47}, "other_bonds_since_the_reactants": "Zn113–N149, Zn117–N140 and Zn119–Sn129 formed"}, {"state": "saddle 2", "is": "a saddle", "energy_eV": -2.01, "lengths_Å": {"Sn129–O128": 2.02, "N131–Zn120": 1.88, "Sn129–N131": 3.77, "O128–Zn120": 2.27}, "angles_deg": {"N131–Sn129–O128": 56, "Zn120–O128–Sn129": 127, "Sn129–N131–Zn120": 78, "O128–Zn120–N131": 97}, "imaginary_wavenumber_per_cm": 55, "bonded_neighbours_Å": {"Zn120": "N131 1.88, O106 1.96, O112 2.00, O128 2.27", "O128": "Sn129 2.02, Zn98 2.03, Zn104 2.06, Zn120 2.27", "Sn129": "O128 2.02, N158 2.05, N140 2.17, N149 2.19, Zn119 3.22", "N131": "C132 1.45, C130 1.45, Zn120 1.88"}, "bader_charges_e": {"Zn120": 1.25, "O128": -1.27, "Sn129": 2.08, "N131": -1.16, "sum over the atoms from the gas": 0.1}, "gap_eV": {"r²SCAN+rVV10": 0.35, "HSE06-D3(BJ)": 1.35}, "dipole_e_Å": 0.66, "other_bonds_since_the_reactants": "Zn113–N149 and Zn119–Sn129 formed"}, {"state": "the path's end", "is": "a minimum", "energy_eV": -3.13, "lengths_Å": {"Sn129–O128": 2.14, "N131–Zn120": 1.91, "Sn129–N131": 3.99, "O128–Zn120": 2.08}, "bonded_neighbours_Å": {"Zn120": "N131 1.91, O106 1.99, O112 2.04, O128 2.08", "O128": "Zn98 1.97, Zn104 2.07, Zn120 2.08, Sn129 2.14", "Sn129": "N158 2.03, N140 2.19, N149 2.21, O128 2.14, O122 2.16", "N131": "C130 1.44, C132 1.45, Zn120 1.91"}, "bader_charges_e": {"Zn120": 1.24, "O128": -1.28, "Sn129": 2.24, "N131": -1.12, "sum over the atoms from the gas": 0.23}, "gap_eV": {"r²SCAN+rVV10": 0.04, "HSE06-D3(BJ)": 0.78}, "dipole_e_Å": 0.69, "other_bonds_since_the_reactants": "Zn113–N149, Zn119–N140 and O122–Sn129 formed"}]}, "structures": {"about": "Positions in Å of the reacting groups and the atoms that hold them, with the vacuum along +z. The slab is periodic in its plane, so two bonded atoms may be printed a cell apart. The minima and saddles are r²SCAN+rVV10's.", "the path's start": "Zn98 12.92 10.43 14.42; Zn104 9.65 10.45 14.23; O106 12.73 7.24 14.48; O112 9.73 7.10 14.33; Zn113 14.54 13.23 14.92; Zn117 8.18 12.90 15.34; Zn119 11.39 13.01 15.34; Zn120 11.14 8.00 15.35; O122 14.48 9.72 15.28; O128 11.21 10.05 15.42; Sn129 10.34 10.56 17.31; C130 9.36 7.39 17.61; N131 10.50 8.24 17.26; C132 11.63 7.91 18.14; H133 9.19 7.34 18.69; H134 9.51 6.37 17.25; H135 8.44 7.78 17.16; H136 12.51 8.51 17.87; H137 11.90 6.85 18.02; H138 11.40 8.08 19.20; C139 8.61 13.01 18.04; N140 8.52 11.83 17.14; C141 7.31 11.10 17.58; H142 9.33 13.73 17.66; H143 8.87 12.71 19.06; H144 7.64 13.51 18.05; H145 6.41 11.66 17.29; H146 7.25 10.12 17.11; H147 7.29 11.00 18.67; C148 13.15 11.67 17.33; N149 11.79 12.21 17.24; C150 11.70 13.35 18.20; H151 13.44 11.42 18.35; H152 13.30 10.78 16.72; H153 13.88 12.43 16.99; H154 11.11 13.12 19.09; H155 11.28 14.23 17.71; H156 12.70 13.62 18.53; C157 9.28 9.70 20.06; N158 10.27 10.52 19.40; C159 11.39 10.76 20.28; H160 8.48 9.41 19.38; H161 8.83 10.24 20.90; H162 9.71 8.77 20.48; H163 12.16 11.36 19.81; H164 11.86 9.82 20.63; H165 11.06 11.30 21.18", "saddle 1": "Zn98 12.92 10.37 14.41; Zn104 9.65 10.35 14.37; O106 12.81 7.23 14.42; O112 9.73 7.19 14.33; Zn113 14.35 13.03 15.20; Zn117 8.27 12.97 15.33; Zn119 11.31 13.21 14.69; Zn120 11.25 7.75 15.48; O122 14.48 9.74 15.31; O128 11.28 10.02 15.56; Sn129 11.16 11.15 17.21; C130 9.50 6.90 17.52; N131 10.80 7.50 17.30; C132 11.79 6.84 18.12; H133 9.28 6.80 18.59; H134 9.36 5.90 17.07; H135 8.70 7.56 17.13; H136 12.78 7.28 17.95; H137 11.87 5.76 17.94; H138 11.57 6.96 19.20; C139 9.51 13.58 17.86; N140 9.27 12.32 17.12; C141 8.29 11.51 17.89; H142 10.17 14.23 17.30; H143 9.92 13.40 18.86; H144 8.56 14.11 17.98; H145 7.33 12.06 17.91; H146 8.13 10.56 17.39; H147 8.61 11.37 18.92; C148 14.04 11.50 17.87; N149 13.00 12.29 17.17; C150 12.93 13.65 17.75; H151 13.84 11.35 18.93; H152 14.15 10.53 17.38; H153 15.00 12.03 17.78; H154 12.62 13.69 18.80; H155 12.27 14.28 17.15; H156 13.93 14.11 17.68; C157 10.30 9.43 19.64; N158 11.17 10.47 19.13; C159 11.48 11.42 20.19; H160 10.05 8.75 18.83; H161 9.39 9.83 20.11; H162 10.84 8.86 20.41; H163 12.10 12.24 19.83; H164 12.03 10.91 20.99; H165 10.58 11.86 20.64", "saddle 2": "Zn98 12.94 10.37 14.36; Zn104 9.69 10.35 14.43; O106 12.83 7.20 14.40; O112 9.75 7.21 14.34; Zn113 14.34 12.96 15.29; Zn117 8.22 13.06 15.16; Zn119 11.21 13.19 14.77; Zn120 11.30 7.75 15.48; O122 14.48 9.73 15.30; O128 11.36 10.01 15.58; Sn129 11.58 11.15 17.23; C130 9.56 6.94 17.55; N131 10.89 7.44 17.30; C132 11.87 6.72 18.07; H133 9.36 6.86 18.64; H134 9.34 5.94 17.13; H135 8.80 7.64 17.17; H136 12.87 7.15 17.92; H137 11.94 5.65 17.80; H138 11.65 6.77 19.15; C139 9.89 13.62 17.90; N140 9.79 12.37 17.13; C141 8.77 11.52 17.79; H142 10.54 14.33 17.38; H143 10.24 13.47 18.93; H144 8.90 14.08 17.95; H145 7.79 12.02 17.73; H146 8.67 10.56 17.28; H147 8.98 11.36 18.86; C148 14.51 11.52 17.85; N149 13.45 12.29 17.15; C150 13.28 13.63 17.77; H151 14.29 11.34 18.91; H152 14.68 10.58 17.33; H153 15.44 12.11 17.80; H154 12.90 13.60 18.80; H155 12.61 14.23 17.16; H156 14.25 14.14 17.77; C157 10.74 9.41 19.64; N158 11.65 10.42 19.14; C159 11.98 11.35 20.21; H160 10.45 8.75 18.82; H161 9.84 9.85 20.11; H162 11.25 8.81 20.40; H163 12.67 12.12 19.90; H164 12.47 10.79 21.03; H165 11.09 11.83 20.64", "the path's end": "Zn98 12.88 10.44 14.00; Zn104 9.77 10.33 14.50; O106 12.80 7.18 14.43; O112 9.75 7.18 14.35; Zn113 14.55 13.10 15.26; Zn117 8.10 13.15 14.92; Zn119 11.23 12.97 15.41; Zn120 11.27 7.79 15.55; O122 14.35 9.87 15.33; O128 11.58 9.84 15.35; Sn129 12.95 10.66 16.78; C130 9.25 7.25 17.54; N131 10.67 7.44 17.33; C132 11.40 6.39 18.02; H133 9.02 7.20 18.62; H134 8.83 6.32 17.10; H135 8.69 8.12 17.18; H136 12.47 6.54 17.91; H137 11.16 5.38 17.65; H138 11.17 6.40 19.11; C139 11.19 12.96 18.29; N140 11.22 11.93 17.24; C141 10.04 11.07 17.50; H142 11.84 13.79 18.07; H143 11.44 12.55 19.28; H144 10.17 13.36 18.34; H145 9.13 11.55 17.14; H146 10.12 10.09 17.04; H147 9.92 10.92 18.58; C148 15.75 11.54 17.52; N149 14.50 12.20 17.09; C150 14.29 13.33 18.02; H151 15.69 11.24 18.58; H152 15.99 10.67 16.93; H153 16.59 12.25 17.43; H154 13.96 13.00 19.01; H155 13.58 14.04 17.60; H156 15.23 13.87 18.13; C157 12.56 9.21 19.39; N158 13.30 9.20 18.14; C159 14.59 8.55 18.29; H160 11.54 9.56 19.22; H161 13.03 9.84 20.16; H162 12.48 8.20 19.79; H163 15.17 8.61 17.37; H164 14.45 7.49 18.53; H165 15.21 8.99 19.09"}, "notes_on_the_results": {"doubts": ["In saddle 2 the molecule comes within 2.0 Å of its periodic image, so the values are those of a crowded layer.", "At saddle 2 none of the step's own bonds is clearly forming or breaking: each is either well beyond a bond's length or little changed by the unstable mode, in which Zn117 moves most. So it's either a very loose saddle or that of another motion on the way, such as a group's turning. Values that rest on it are this path's, and a better path may lie lower."]}, "run_times": ["search for the step's paths with the learned potential PET-MAD and D3(BJ), 2 runs (165 atoms): 10,513 to 12,292 s each on 16 vCPUs (AMD EPYC).", "first guesses at the step's saddles with the learned potential PET-MAD and D3(BJ), 2 runs (165 atoms): 969 to 1,073 s each on 16 vCPUs (AMD EPYC).", "searches for saddles and their ends with a learned potential, and not DFT, 6 runs (165 atoms): 27 to 423 s each on one shared H100.", "turning groups about their bonds, with no energies, 2 runs: 3 to 6 s each on 4 vCPUs (AMD EPYC, Intel Xeon).", "relaxations with a learned potential, and not DFT, 3 runs (165 atoms): 35 to 66 s each on one shared H100.", "checks of the proposed structures with the learned potential PET-MAD and D3(BJ), 3 runs (165 atoms): 33 to 678 s each on 8 vCPUs (AMD EPYC).", "r²SCAN+rVV10 relaxation in our DFT code, with the learned potential PET-MAD choosing the steps, 14 runs (128 to 165 atoms): 51 to 441 s each on 16 vCPUs (AMD EPYC, Intel Xeon).", "r²SCAN+rVV10 single point in our DFT code, with a search for lower electronic states, 26 runs (128 to 165 atoms): 80 to 549 s each on 16 vCPUs (AMD EPYC, AMD EPYC 9755, Intel Xeon, Intel Xeon 6975P-C).", "r²SCAN+rVV10 relaxation of a molecule in our DFT code, with the learned potential PET-MAD choosing the steps (37 atoms): 37 s on 16 vCPUs (AMD EPYC).", "r²SCAN+rVV10 single point of a molecule in our DFT code, with a search for lower electronic states (37 atoms): 30 s on 16 vCPUs (AMD EPYC).", "r²SCAN+rVV10 search for saddles and their ends in our DFT code, with the learned potential PET-MAD choosing the steps, 2 runs (165 atoms): 5,489 to 10,421 s each on 16 vCPUs (Intel Xeon).", "search for the lowest product with the learned potential PET-MAD and D3(BJ) (165 atoms): 747 s on 16 vCPUs (Intel Xeon).", "rev-vdW-DF2 single point in our DFT code, with a search for lower electronic states, 2 runs (128 to 165 atoms): 44 to 83 s each on 16 vCPUs (AMD EPYC).", "RPBE single point in our DFT code, with a search for lower electronic states, 2 runs (128 to 165 atoms): 54 to 87 s each on 16 vCPUs (AMD EPYC, Intel Xeon).", "HSE06-D3(BJ) single point in our DFT code, with a search for lower electronic states, 2 runs (128 to 165 atoms): 14 to 22 s each on one H100.", "ωB97M-V single point in our DFT code, with a search for lower electronic states (165 atoms): 34 s on one H100.", "rev-vdW-DF2 single point of a molecule in our DFT code, with a search for lower electronic states (37 atoms): 29 s on 16 vCPUs (AMD EPYC).", "RPBE single point of a molecule in our DFT code, with a search for lower electronic states (37 atoms): 18 s on 16 vCPUs (AMD EPYC).", "HSE06-D3(BJ) single point of a molecule in our DFT code, with a search for lower electronic states (37 atoms): 10 s on one H200.", "rev-vdW-DF2 single points on 4 structures in our DFT code, with a search for lower electronic states, 2 runs (165 atoms): 480 to 503 s each on 16 vCPUs (AMD EPYC, AMD EPYC 9755).", "RPBE single points on 4 structures in our DFT code, with a search for lower electronic states, 2 runs (165 atoms): 315 to 515 s each on 16 vCPUs (AMD EPYC, Intel Xeon).", "HSE06-D3(BJ) single points on 4 structures in our DFT code, with a search for lower electronic states, 2 runs (165 atoms): 69 to 88 s each on one H100.", "r²SCAN+rVV10 force constants by finite differences in our DFT code, 12 runs (37 to 165 atoms): 324 to 6,038 s each on 16 vCPUs (AMD EPYC, Intel Xeon)."]}